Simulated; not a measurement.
{"formula": "KCrV2O7", "space_group": "P2/c", "property": "lattice thermal conductivity", "of": {"temperature_K": 300}, "method": {"name": "the phonons' Boltzmann equation with three-phonon, four-phonon and isotope scattering but none by spins, and wave-like tunnelling between branches, on forces from r²SCAN+U", "program": "The DFT code, phono3py 4.13 and FourPhonon 1.3, with our own scripts for the force constants", "known_error": "In our test of r²SCAN near 300 K on 44 crystals that are bonded in three dimensions, it lay typically 13% above single crystals' measured values and 50% above polycrystals', and one in ten was off by a factor of 2. None of those was a metal or a magnet, or held hydrogen."}, "notes": ["The crystal is taken as perfectly ordered, and any mixing of its elements on one kind of site, as in a solid solution, would usually lower the conductivity, and greatly if their masses differ widely.", "The conductivity is a mean over directions, for the perfect lattice as it is at 0 K, whether or not that survives to this temperature.", "The force constants were fitted to the forces in 70 randomly displaced supercells, with Born charges found by perturbation theory with PBEsol+U, on the crystal as relaxed in that, with a U of 2.8 eV on Cr and 2.4 eV on V.", "The forces are those of the ferromagnetic state that was calculated, at 0 K. Heat that the spins carry is left out, and so is their scattering of phonons. That scattering would lower the lattice's part, above all where the spins are disordered. In our test at 300 K, MnF₂, MnO and MnTe, and NiO and Fe₂O₃ with a U, came out at 0.7 to 1.4 times their measured conductivities, but Cr₂O₃ at 3.4 times.", "The strongest bonds set the cubic forces' share, which says little of a loosely held atom.", "The carriers' medians are weighted by the heat that each mode carries, and that of the free path needn't be the product of the other two. These medians follow whichever modes still carry the heat, so more scattering can raise them.", "The carriers' speed along a direction is only its part that way, and the figures that name no direction are of the mean.", "Branches are counted from the lowest at each wavevector.", "The phonons' mesh has 315 wavevectors, and a listed mode's share of the heat is that of all its equivalent wavevectors together. The modes nearest Γ also stand for the longer waves that the mesh misses, so their shares, and those of the lowest frequencies, depend on the mesh.", "Tunnelling between branches is in the conductivity, and is left out of the shares of the heat and of the medians.", "An element's sites are numbered in the order in which the structure lists them.", "The heat capacity and the diffusivity too are the vibrations' alone.", "Wavevectors q are in the reciprocal axes of the conventional cell.", "The remaining notes are on the crystal's structure and ground state.", "In our tests on oxides, the gap in r²SCAN with a U missed measured ones by 0.5 eV on average, and was about as often too wide as too narrow.", "r²SCAN+U can choose the wrong magnetic order, or give one to a crystal that really has none."], "caution": "The crystal's structure or ground state is in some doubt; see the notes after the results.", "structure": {"cell": {"a": 8.107, "b": 4.846, "c": 6.859, "beta": 101.44}, "sites": [["K", "2e", 0, 0.3966, 0.25], ["Cr", "2b", 0.5, 0.5, 0], ["V", "4g", 0.3237, 0.0023, 0.1225], ["O", "2f", 0.5, 0.7138, 0.25], ["O", "4g", 0.1424, 0.1302, 0.6195], ["O", "4g", 0.2875, 0.3223, 0.0193], ["O", "4g", 0.3842, 0.1594, 0.3869]], "relaxed_in": "r²SCAN+U (U = 1 eV on Cr and 1 eV on V)", "starting_structure": "a calculated one from the Materials Project"}, "values": {"conductivity_W_per_m_K": 4.0, "conductivity_by_axis_W_per_m_K": {"a": 1.3, "b": 4.7, "c": 6.0}, "principal_conductivities_W_per_m_K": [1.2, 4.7, 6.0], "isotopically_pure_conductivity_W_per_m_K": 4.0, "conductivity_in_100_nm_grains_W_per_m_K": 3.2, "conductivity_by_axis_within_one_100_nm_grain_W_per_m_K": {"a": 1.1, "b": 3.7, "c": 4.8}, "frequency_below_which_heat_is_carried_in_100_nm_grains_cm-1": {"50%": 77, "90%": 337}, "percent_of_heat_by_the_lowest_three_branches_in_100_nm_grains": 55, "lattice_thermal_diffusivity_mm2_per_s": 1.6, "isochoric_heat_capacity_MJ_per_m3_K": 2.52, "heat_carriers": {"median_free_path_nm": 19, "median_speed_km_per_s": 3.0, "median_lifetime_ps": 5.7, "percent_of_heat_capacity_that_carries_half_the_heat": 1.2}, "heat_carriers_along_the_best_direction": {"median_speed_km_per_s": 2.7, "median_lifetime_ps": 5.4, "percent_of_heat_capacity_that_carries_half_the_heat": 0.8}, "heat_carriers_along_the_worst_direction": {"median_speed_km_per_s": 1.2, "median_lifetime_ps": 7.3, "percent_of_heat_capacity_that_carries_half_the_heat": 0.34}, "frequency_below_which_heat_is_carried_cm-1": {"50%": 70, "90%": 308}, "percent_of_heat_by_frequency_cm-1": {"0 to 50": 22, "50 to 100": 43, "100 to 150": 12, "150 to 200": 4, "200 to 250": 3, "250 to 300": 4, "300 to 350": 4, "350 to 400": 2, "400 to 450": 1, "over 450": 4}, "percent_of_heat_by_branch": {"1": 20, "2": 22, "3": 22, "4": 1, "5": 2, "6": 1, "7 to 66": 31}, "modes_that_carry_the_most_heat": [{"branch": 3, "at": "q = (0, 0, 1/7)", "equivalent_wavevectors": 2, "frequency_cm-1": 55, "speed_km_per_s": 7.3, "lifetime_ps": 20, "percent_of_heat": 4.9}, {"branch": 3, "at": "q = (0, 1/9, 0)", "equivalent_wavevectors": 2, "frequency_cm-1": 54, "speed_km_per_s": 6.7, "lifetime_ps": 17, "percent_of_heat": 3.9}, {"branch": 2, "at": "q = (0, 1/9, 1/7)", "equivalent_wavevectors": 4, "frequency_cm-1": 47, "speed_km_per_s": 4.3, "lifetime_ps": 20, "percent_of_heat": 3.2}, {"branch": 2, "at": "q = (0, 0, 1/7)", "equivalent_wavevectors": 2, "frequency_cm-1": 31, "speed_km_per_s": 4.3, "lifetime_ps": 26, "percent_of_heat": 2.2}, {"branch": 3, "at": "q = (1/5, 0, −1/7)", "equivalent_wavevectors": 2, "frequency_cm-1": 56, "speed_km_per_s": 6.5, "lifetime_ps": 10, "percent_of_heat": 2.2}, {"branch": 2, "at": "q = (1/5, 1/9, −1/7)", "equivalent_wavevectors": 4, "frequency_cm-1": 48, "speed_km_per_s": 4.0, "lifetime_ps": 16, "percent_of_heat": 2.2}, {"branch": 3, "at": "q = (0, 1/9, 1/7)", "equivalent_wavevectors": 4, "frequency_cm-1": 72, "speed_km_per_s": 5.7, "lifetime_ps": 7.1, "percent_of_heat": 1.9}, {"branch": 3, "at": "q = (1/5, 1/9, 0)", "equivalent_wavevectors": 4, "frequency_cm-1": 62, "speed_km_per_s": 5.4, "lifetime_ps": 6.8, "percent_of_heat": 1.8}], "heat_capacity_weighted_anharmonic_linewidth_percent_of_frequency": 1.8, "cubic_forces_at_classical_thermal_displacements_percent_of_harmonic": 15, "four_phonon_percent_of_heat_carrying_phonons_scattering": 11, "tunnelling_percent_of_conductivity": 10}, "ground_state": {"method": "r²SCAN+U", "program": "dft", "energy_above_hull_meV_per_atom": 2, "magnetic_order": "ferromagnetic", "kind_of_order_is_decided_in_this_method": false}, "notes_on_the_results": {"notes": ["The direction of the lowest principal value lies 1° from the normal to b and c.", "The conductivity would be 14% higher without four-phonon scattering, and 1% lower in the relaxation-time approximation.", "Our own correction for the longest sound waves, which phono3py's mesh samples poorly, gives 12% of the conductivity.", "The grains' walls are taken to scatter every phonon. The conductivity in grains includes 0.39 W/(m K) of tunnelling, which was calculated again with the walls' scattering added to the modes' widths. The values by axis within one grain include tunnelling.", "Tunnelling isn't calculated again for the mean values without four-phonon scattering and with one isotope of each element, but is held at 0.39 W/(m K).", "By the fitted force constants, the lowest optical mode at Γ is 89 cm⁻¹, moving the atoms mostly along a, with 95% of its kinetic energy on K; and the lowest mode of the waves that double the cell, at q = (1/2, 0, 0), is 37 cm⁻¹, moving the atoms mostly along c, with 40% of its kinetic energy on O (12% on O3 and 12% on O4), 38% on V and 21% on Cr. Under 40 cm⁻¹ the fit can be off by tens of cm⁻¹, and can hide a weak instability. A mode can be low because its atoms are heavy, so these shares needn't show which atom is held most loosely.", "A separate calculation of its harmonic spectrum, by frozen waves, found no imaginary mode at its own wavevectors.", "The remaining notes are on the crystal's structure and ground state.", "The magnetic order is undecided, since the lowest states are too close to rank with confidence."]}, "run_times": {"this_property": ["Drawing of randomly displaced supercells: 2 s on 4 vCPUs (Intel Xeon).", "r²SCAN+U single point, 26 runs (spin-polarised): from 37 s (66 atoms, 2×2×2 k-mesh) to 18 min (110 atoms, 2×2×2 k-mesh) on 4 vCPUs, summing to 93 min.", "r²SCAN+U single point, 45 runs (spin-polarised): from 18 s (66 atoms, 2×2×2 k-mesh) to 2.2 min (110 atoms, 12 k-points) on 16 vCPUs, summing to 38 min.", "r²SCAN+U single point, 3 runs (spin-polarised): from 4 s (110 atoms, 4 k-points) to 4 s (110 atoms, 6 k-points) on one H100 GPU, summing to 12 s.", "PBEsol+U single point, 2 runs (22 atoms, spin-polarised): 12 s (36 k-points) and 34 s (150 k-points) on 4 vCPUs.", "PBEsol+U relaxation (22 atoms, 36 k-points, spin-polarised, 6 steps): 26 s on 4 vCPUs (Intel Xeon 6975P-C).", "PBEsol+U single point with band energies, 2 runs (22 atoms, 150 k-points, spin-polarised): 47 s (bands at 71 k-points) and 2.1 min (bands at 95 k-points) on 4 vCPUs.", "PBEsol+U DFPT permittivity and Born charges with their ground state (22 atoms, 60 k-points, spin-polarised): 4.4 min on 16 vCPUs (AMD EPYC).", "phono3py and FourPhonon, phonon Boltzmann transport with three-phonon scattering and randomly sampled four-phonon processes, after a fit of force constants to given forces (22 atoms, 315 three-phonon q-points): 11 min on 16 vCPUs (AMD EPYC).", "Together these used 21 vCPU-hours and 12 s of an H100."]}}